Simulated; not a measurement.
{"series": "Al(CH3)Cl2* → Al(CH3)Cl* + Cl* on CoAl(110)", "what_changes": "the layer that covers the face", "about": "These values are gathered from the members' own records, and the series may have further members that aren't given here. A pair of members is compared in the methods that have both. The methods disagree on it if two put it in opposite orders, each by more than any stated margin, and it's otherwise too close to tell if one is within that margin. Signs are counted likewise. A percentage is null where the mean size is within the margin. Agreement between methods doesn't show that they're right.", "quantities": [{"quantity": "the top above the free molecule, in eV", "methods_and_checks": ["Plane-wave PAW DFT. rev-vdW-DF2 made the structures and vibrations, from starts that learned potentials proposed, and r²SCAN+rVV10, optB88-vdW and RPBE are single points on those structures. optB88-vdW is close kin to rev-vdW-DF2, so their agreement shows little. RPBE has no dispersion, so it binds large fragments too weakly, to the slab and to each other. A star marks what is adsorbed. Energies are electronic, with no zero-point energy unless they say so. PET-MAD ran with D3 dispersion. A covered cell keeps its whole layer, and no barrier to getting through that is counted. Against 15 barriers of small molecules on Ru, Rh, Ir and NiAl, derived from measurements (three are those of functionals that match molecular beams, one of them RPBE), the mean absolute error was 0.41 eV (46% of the mean size) in rev-vdW-DF2, 0.50 (55%) in r²SCAN+rVV10, 0.35 (39%) in optB88-vdW and 0.16 (18%) in RPBE. On average rev-vdW-DF2 put the 7 from the gas 0.56 eV (77%) too low, the 5 splittings on the surface 0.29 eV (31%) too low and the 3 recombinations 0.28 eV (22%) too high. In rev-vdW-DF2, 29 differences between them of over 0.2 eV (0.87 on average) were 58% off, and 86% had the right sign. So rev-vdW-DF2 missed our pass mark (0.2 eV and 25%, with differences under 50% off and 85% right in sign). RPBE met it. Trends between faces are barely tested. No measured case had a halogen, a precursor or a large ligand, or was on Mo or a silicide. That check is of clean faces. Among spectators only two values were checked, water's binding among O on Ru and CO's barrier to burning among O on Rh (with 0.44 of a layer, against the measured 0.5), and the mean absolute error was 0.18 eV (20% of the mean size) in rev-vdW-DF2, 0.33 (37%) in r²SCAN+rVV10, 0.18 (21%) in optB88-vdW and 0.27 (30%) in RPBE. These are too few for a pass."], "members": [{"member": "none", "note": "The saddle's mode hardly changes the reacting Al–Cl distance, so it's mainly another motion, such as a turn, a slide or an approach to the slab.", "rev-vdW-DF2": -1.75, "r²SCAN+rVV10": -1.92, "optB88-vdW": -1.75, "RPBE": -0.74}, {"member": "Al*, 12 in the cell, or 13.2 a nm²", "note": "The Al–Cl distance is already 2.85 Å in the minimum before this saddle, as such a bond is stretched in the reactant too. Its own record lists doubts.", "rev-vdW-DF2": -1.81, "r²SCAN+rVV10": -1.95, "optB88-vdW": -1.8, "RPBE": -0.81}], "agreement": {"margin": 0.05, "all methods but RPBE": {"on_each_member's_sign": {"agree": 2, "disagree": 0}, "on_each_pair's_order": {"agree": 0, "disagree": 0, "too_close_to_tell": 1}}, "all methods": {"on_each_member's_sign": {"agree": 2, "disagree": 0}, "on_each_pair's_order": {"agree": 0, "disagree": 0, "too_close_to_tell": 1}}, "r²SCAN+rVV10 against rev-vdW-DF2": {"on_each_member's_sign": {"agree": 2, "disagree": 0}, "on_each_pair's_order": {"agree": 0, "disagree": 0, "too_close_to_tell": 1}, "mean_difference": -0.155, "mean_absolute_difference_as_percent_of_the_mean_size": 8.7, "mean_absolute_difference_in_changes_between_members_as_percent_of_their_mean_size": 50.0}, "optB88-vdW against rev-vdW-DF2": {"on_each_member's_sign": {"agree": 2, "disagree": 0}, "on_each_pair's_order": {"agree": 0, "disagree": 0, "too_close_to_tell": 1}, "mean_difference": 0.005, "mean_absolute_difference_as_percent_of_the_mean_size": 0.3, "mean_absolute_difference_in_changes_between_members_as_percent_of_their_mean_size": 16.7}, "RPBE against rev-vdW-DF2": {"on_each_member's_sign": {"agree": 2, "disagree": 0}, "on_each_pair's_order": {"agree": 1, "disagree": 0}, "mean_difference": 1.0, "mean_absolute_difference_as_percent_of_the_mean_size": 56.5, "mean_absolute_difference_in_changes_between_members_as_percent_of_their_mean_size": 16.7}}}]}